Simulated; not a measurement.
{"formula": "Y2CoIr4P3", "space_group": "P-4m2", "property": "orbital make-up of the electronic states", "method": {"name": "r²SCAN, with Löwdin's projections of the states", "program": "our DFT code", "known_error": "In our tests on 61 crystals, our DFT code and VASP agreed within 0.05 eV on a centre and 1 point on a share nine times in ten, but another choice of orbitals often changes a share by 10 to 60% of itself, and typically moves a centre by 0.1 eV, or by 0.3 for an early metal's d and 0.7 for a metal's p."}, "notes": ["Our DFT code projects the states on free atoms' orbitals, made orthogonal by Löwdin's method, and our own script averages over energy, so counts and shares are approximate.", "A shell's centre is the mean energy of the middle 80% of its filled states, over all its element's atoms, and its marks are the means around their 10% and 90% points. Its count includes its share of the bonds, so a formally empty shell has one too.", "Energies are from the Fermi level, and states are counted down to −12 eV, or −17 for Y 4d and P 3p. A shell may have gaps between its marks, so its centre is a mean and needn't be a level. Weight in a distant band can pull a mark far out, and the centre too.", "Densities of states are of both spins, and are converged to about 5%, except beside narrow peaks and in dips. Those at the Fermi level are averaged over about 0.1 eV, so beside a steep edge they take in its tail.", "The rest of the states lies in shells that aren't named, such as most elements' outer s, or in no orbital, as between the atoms. Most metals' empty p shells aren't projected on, so their neighbours' counts and shares take in part of that weight.", "The d shell of Y is wide enough to take in part of the neighbours' states, so its weight in the filled states and at the Fermi level can be too high.", "These states are calculated without spin–orbit coupling, which would split Ir 5d.", "The remaining notes are on the crystal's structure and ground state.", "r²SCAN puts the magnetic metals Cr, Fe and Co too low in energy beside many of their compounds, so one that has been made can seem unstable, most of all where that element is among its competing phases.", "r²SCAN can give a metal moments that are too large, or that the real one lacks, and can choose the wrong order."], "caution": "The crystal's structure or ground state is in some doubt; see the notes after the results.", "values": {"filled_shells": {"Y 4d": {"electrons_per_atom": 2.2, "centre_eV": -3.32, "lower_mark_eV": -9.1, "upper_mark_eV": -0.7}, "Co 3d": {"electrons_per_atom": 7.7, "centre_eV": -2.72, "lower_mark_eV": -4.9, "upper_mark_eV": -0.6}, "Ir 5d": {"electrons_per_atom": 7.9, "centre_eV": -3.91, "lower_mark_eV": -6.6, "upper_mark_eV": -1.6}, "P 3p": {"electrons_per_atom": 3.6, "centre_eV": -5.73, "lower_mark_eV": -7.8, "upper_mark_eV": -1.6}}, "states_at_the_fermi_level_per_eV_per_atom": 0.38, "mean_states_per_eV_per_atom_in_ranges_from_the_fermi_level": {"−1.5 to 0 eV": 0.52, "−0.3 to 0 eV": 0.34, "0 to 0.3 eV": 0.35, "0 to 1.5 eV": 0.55}, "shares_at_the_fermi_level_percent": {"Co 3d": 42, "Ir 5d": 25, "Y 4d": 15, "P 3p": 11, "the rest": 8}, "states_at_the_fermi_level_per_eV_per_atom_of_its_element": {"Y 4d": 0.29, "Co 3d": 1.6, "Ir 5d": 0.24, "P 3p": 0.14}}, "structure": {"cell": {"a": 4.032, "c": 9.804}, "sites": [["Y", "2g", 0, 0.5, 0.2458], ["Co", "1a", 0, 0, 0], ["Ir", "1c", 0.5, 0.5, 0.5], ["Ir", "1d", 0, 0, 0.5], ["Ir", "2g", 0, 0.5, 0.8699], ["P", "1b", 0.5, 0.5, 0], ["P", "2g", 0, 0.5, 0.6385]], "relaxed_in": "r²SCAN", "starting_structure": "a calculated one from the Alexandria database"}, "ground_state": {"method": "r²SCAN", "program": "our DFT code", "energy_above_hull_meV_per_atom": 66, "magnetic_order": "antiferromagnetic", "kind_of_order_is_decided_in_this_method": false}, "notes_on_the_results": {"notes": ["Within 1.5 eV of the Fermi level the density of states, per eV and atom and averaged over about 0.1 eV, is highest (0.89) at +0.75 eV. It stays above half of that from +0.38 to +1.08 eV. Within 1.5 eV of the Fermi level it is lowest (0.26) at −0.25 eV.", "The remaining notes are on the crystal's structure and ground state.", "The magnetic order is undecided, since the lowest states are too close to rank with confidence."]}, "run_times": {"this_property": ["Our DFT code, r²SCAN single point with density of states (20 atoms, 243 k-points, 1,024-point k-mesh for the density of states, spin-polarised): 1.7 min on 16 vCPUs (AMD EPYC)."]}}